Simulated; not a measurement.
{"formula": "Sr2AuZnN", "space_group": "P2_1/m", "property": "Bader charges", "method": {"name": "r²SCAN, with Bader's analysis of the density", "program": "our DFT code", "known_error": "In our tests on over 100 crystals, our DFT code's and VASP's mean charges of an element differed by 0.01 e in the median, and by about 0.3 e at most, in perchlorates, where our DFT code's match a calculation with all the electrons."}, "notes": ["A Bader charge is not an oxidation state: in a salt it's usually smaller, and in an alloy it also counts how the atoms share the space.", "Our own script averages the atoms' charges, and gives any maximum of the density on a bond between two like atoms of a non-metal or metalloid to those atoms.", "Electrons between the atoms, as in an electride, count as an atom's unless the density has a maximum there.", "The values leave out spin–orbit coupling."], "values": {"mean_charges_e": {"Sr": 1.41, "Au": -1.31, "Zn": 0.27, "N": -1.79}, "mean_basin_volumes_Å3": {"Sr": 19.8, "Au": 38.5, "Zn": 19.1, "N": 19.5}}, "structure": {"cell": {"a": 7.187, "b": 4.013, "c": 8.534, "beta": 108.4}, "sites": [["Sr", "2e", 0.1781, 0.25, 0.3768], ["Sr", "2e", 0.1954, 0.25, 0.9616], ["Au", "2e", 0.6864, 0.25, 0.303], ["Zn", "2e", 0.5455, 0.25, 0.7428], ["N", "2e", 0.8247, 0.25, 0.8316]], "relaxed_in": "r²SCAN", "starting_structure": "a calculated one from the Alexandria database"}, "ground_state": {"method": "r²SCAN", "program": "our DFT code", "energy_above_hull_meV_per_atom": 65, "magnetic_order": "none"}, "run_times": {"this_property": ["Our DFT code, r²SCAN single point with Bader charges (10 atoms, 378 k-points): 13 s on 16 vCPUs (AMD EPYC)."]}}